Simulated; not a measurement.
{"fragment": "HfBr4", "formula": "HfBr4", "face": "HfN(100)", "about": "Part of a network of reactions for the thermal atomic layer deposition of HfN on itself. The slab was cut from the crystal at rev-vdW-DF2's lattice (a = 4.529 Å), and is 6.9 Å thick, with its lowest 50% of atoms held and Hf and N outermost. In rev-vdW-DF2 it had the lowest surface energy of 6 endings with the film's own formula, of 6 low-index faces that aren't polar, each in its smallest cell. In rev-vdW-DF2's tests of this slab with Cl, CO and an adatom, a finer k-mesh than the energies' moved an energy of adsorption by up to 0.02 eV (1.1%), a wider cell (where the site was the same) by 0.01 eV (0.6%), and more held layers by 0.07 eV (3.0%), where the percentages are of those energies' mean size. Its low work function can bring the program's warning of density in the vacuum, but 7.5 Å more vacuum moved the energies of NH₃, NH₂ and Br by at most 0.001 eV (0.1% of their binding). Vibrations are taken on a rigid slab, so by the reduced mass the stretch of a bond to one of its N, other than H's, can be a quarter or more too low.", "method": "Plane-wave PAW DFT. rev-vdW-DF2 made the structures and vibrations, from starts that learned potentials proposed, and r²SCAN+rVV10, optB88-vdW and RPBE are single points on those structures. optB88-vdW is close kin to rev-vdW-DF2, so their agreement shows little, and RPBE has no dispersion, so it binds large fragments too weakly. A star marks what is adsorbed. Each fragment is alone in its cell on a clean face, where a film that grows is crowded and rough. Energies are electronic, with no zero-point energy unless they say so. The slab is Hf40N40, with its lowest 40 atoms held, in a cell of 1.03 nm² by 22.5 Å, with a dipole correction. Its k-mesh is 2×2 shifted for structures and 3×3 for energies, which are extrapolated from a Gaussian smearing of 0.2 eV. Each energy had a search for lower electronic states. rev-vdW-DF2's also tested for a magnet, and the other methods have spin only where it found one. Free molecules and solids were relaxed in rev-vdW-DF2 too, in cells and meshes of their own, and each method has one cutoff for them and the slab. Atoms count as bonded within 1.22 times the sum of their covalent radii plus 0.1 Å, and hollows of different stacking aren't told apart. Wavenumbers are with the slab held still, so by the reduced mass the stretch of a bond to one of its atoms is too low, by up to about half where that atom is much the lighter.", "search": "The learned potential PET-MAD relaxed 112 starts, which were made by bringing the free molecule down onto the face, and as that could put its centre on the slab, 72 more that were docked. It then tried 96 changes to the lowest. Another learned potential relaxed 144 more starts. DFT relaxed 2 of the proposed structures.", "known_errors": ["Against 9 binding energies of H, O and small molecules on Ru, Rh and Ir, derived from measurements, the mean absolute error was 0.33 eV (29% of the mean size) in rev-vdW-DF2, 0.49 (43%) in r²SCAN+rVV10, 0.33 (29%) in optB88-vdW and 0.29 (25%) in RPBE. In rev-vdW-DF2, all of them were too strong. RPBE's error is mostly that of NH₃ and two alkanes, which it binds too weakly or not at all. In rev-vdW-DF2, 7 differences between them of over 0.2 eV (0.61 on average) were 25% off, and 100% had the right sign. So rev-vdW-DF2 missed our pass mark (0.2 eV and 25%, with differences under 50% off and 85% right in sign). Trends between faces are barely tested. No measured case had a halogen, a precursor or a large ligand, or was on Mo or a compound.", "In all 26 whole reactions that were checked against tabulated enthalpies (of metal halides, carbonyls and RuO₄), all four methods put the way from the gaseous precursor to the film too far uphill, by a mean 1.6 to 1.9 eV a molecule (47% to 57% of the mean size). Their spread doesn't show this error, and how it's shared among the steps is unknown.", "A random 75 early fragments were searched again, about three times as hard and from another seed. In rev-vdW-DF2 that found a state over 0.1 eV lower (3% of a mean formation energy) in 6 of them, by at most 0.8 eV. The larger ones among them had had about 50 to 65 starts on PET-MAD, where later ones have 112."], "adsorption_energy_eV": {"reaction": "HfBr4(g) → HfBr4*", "rev-vdW-DF2": -4.48, "r²SCAN+rVV10": -5.15, "optB88-vdW": -4.65, "RPBE": -2.61, "range": "2.54 eV, 60% of their mean size (0.67 eV without RPBE)", "signs": "agree"}, "formation_energy_eV": {"reaction": "Hf(solid) + 4 HBr(g) → HfBr4* + 2 H2(g)", "rev-vdW-DF2": -10.0, "r²SCAN+rVV10": -11.01, "optB88-vdW": -10.45, "RPBE": -8.12, "range": "2.89 eV, 29% of their mean size (1.01 eV without RPBE)", "signs": "agree"}, "desorption": {"about": "Whole, by detailed balance with an ideal gas, assuming that every collision sticks with no barrier, on 15 sites a nm². It may react sooner. The adsorbate's atoms vibrate harmonically on a rigid slab, with imaginary modes and those under 50 cm⁻¹ raised to that, which understates the entropy of what is loosely bound.", "°C": [200, 300, 400], "rev-vdW-DF2_zero_point_change_on_adsorbing_eV": 0.02, "free_energy_of_adsorption_at_10_Pa_eV": {"rev-vdW-DF2": [-3.03, -2.75, -2.46], "r²SCAN+rVV10": [-3.7, -3.41, -3.13], "optB88-vdW": [-3.2, -2.91, -2.63], "RPBE": [-1.16, -0.87, -0.59]}, "log10_rate_constant_per_s": {"rev-vdW-DF2": [-28.8, -20.6, -14.9], "r²SCAN+rVV10": [-35.9, -26.5, -19.9], "optB88-vdW": [-30.5, -22.1, -16.2], "RPBE": [-8.8, -4.2, -0.9], "range": [27.1, 22.3, 19.0], "range_without_RPBE": [7.1, 5.9, 5.0]}}, "in_rev-vdW-DF2": {"bonded": "Hf to 4 Hf and 1 N; Br to 1 Hf (×4)", "bonds_to_the_slab_Å": {"Hf1–N(s)": [2.14], "Hf1–Hf(s)": [3.18, 3.18, 3.18, 3.18], "Br2–Hf(s)": [2.76], "Br3–Hf(s)": [2.76], "Br4–Hf(s)": [2.76], "Br5–Hf(s)": [2.76]}, "own_bonds_Å": {"Hf1–Br2": 2.66, "Hf1–Br3": 2.66, "Hf1–Br4": 2.66, "Hf1–Br5": 2.66}, "bader_charge_e": -0.9, "bader_charges_e": {"Hf1": 1.7, "Br2": -0.65, "Br3": -0.65, "Br4": -0.65, "Br5": -0.65}, "work_function_eV": {"clean": 2.87, "with_it": 3.65}, "d_band_centre_of_the_bonded_atoms_when_clean_eV": 1.44, "largest_move_of_a_slab_atom_Å": 0.15, "wavenumbers_cm-1": "44 46 46 83 84 89 107 117 117 121 145 161 192 192 192", "poses_and_their_eV_above_it_on_the_structures_mesh": [["Hf to 4 Hf and 1 N; Br to 1 Hf (×4)", 0.0], ["Hf to 1 Hf; Br to 1 Hf (×4)", 1.52]], "structure_Å": "Hf1 0.00 0.00 2.18; Br2 -1.15 -2.33 2.73; Br3 2.33 -1.15 2.73; Br4 1.15 2.33 2.73; Br5 -2.33 1.15 2.73; Hf(s) -2.06 1.03 -0.02; Hf(s) 1.03 2.06 -0.02; Hf(s) 2.06 -1.03 -0.02; Hf(s) -1.03 -2.06 -0.02; N(s) 0.00 0.00 0.04"}, "run_times": ["a search for a fragment's poses with the learned potential PET-MAD (85 atoms): 512 s on 16 vCPUs (AMD EPYC).", "relaxations with a learned potential, and not DFT (85 atoms): 26 s on one shared H100.", "rev-vdW-DF2 relaxation of a slab, 3 runs (80 to 85 atoms): 41 to 162 s each on 16 vCPUs (AMD EPYC, Intel Xeon).", "rev-vdW-DF2 single point on a slab, with a search for lower electronic states, 3 runs (80 to 85 atoms): 29 to 611 s each on 16 vCPUs (AMD EPYC, Intel Xeon).", "r²SCAN+rVV10 single point on a slab, with a search for lower electronic states, 2 runs (80 to 85 atoms): 218 to 399 s each on 16 vCPUs (AMD EPYC, Intel Xeon).", "optB88-vdW single point on a slab, with a search for lower electronic states, 2 runs (80 to 85 atoms): 148 to 164 s each on 16 vCPUs (Intel Xeon).", "RPBE single point on a slab, with a search for lower electronic states, 2 runs (80 to 85 atoms): 51 to 85 s each on 16 vCPUs (AMD EPYC, Intel Xeon).", "rev-vdW-DF2 force constants of an adsorbate by finite differences in the DFT code (85 atoms): 727 s on 16 vCPUs (Intel Xeon)."]}